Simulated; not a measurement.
{"property": "migration barrier of a dopant or an impurity", "host": "CdTe", "host_structure": "zinc-blende", "guest": "Si", "defect": "interstitial Si", "charge": 2, "unpaired_electrons": 0, "choice_of_charge": "A rough first look in r²SCAN tried the charges +4, +2 and 0. This one was taken as the lowest of those over part of the gap. It needn't be the stable one at a given Fermi level.", "definition": "The highest point of the lowest path that was found on which the guest can travel without end in at least one direction, counted from the defect's lowest form (a form is a relaxed local minimum), at a fixed charge and spin. As for diffusion in equilibrium, the path needn't pass through that form, though a guest that starts there has to get out of it first. The guest may take a host atom's site while that atom stays beside it (within 3.3 Å for the lowest form, unless the path has a lower one, and about 4.7 Å on the way, or 0.3 Å more in the larger cell). It leaves out the energy to form the defect, and any trapping at others.", "method": "Plane-wave PAW DFT in our DFT code, on the host's r²SCAN lattice, with the supercell fixed and all atoms free. Forms were relaxed from many starts and joined by climbing-image elastic bands, in r²SCAN at 420 eV, in 64 sites with 2×2×2 k-points. The search then went on from its low forms and hops in 128 sites with one mean-value k-point. In all it took 79 relaxations and 60 bands in r²SCAN. r²SCAN's barrier is from single points on the deciding structures, at 520 eV with 2×2×2 k-points. HSE06's adds to each of those the change from r²SCAN to HSE06 in the 64-site cell, where both relaxed the forms and the bands. HSE06 had no search of its own. The barrier has no spin polarisation. Single points at 420 eV, with the searches' k-points, then tested the lowest form and the highest saddle against r²SCAN's triplet and, if that lay under 2.5 eV above, against a start with opposite spins. Warnings about magnetism can come from those. A charged cell has a uniform background, and no correction, which would nearly cancel in a barrier. There is no zero-point, thermal, spin–orbit or added dispersion term.", "known_errors": "Against measured barriers of interstitials, r²SCAN missed 13 in covalent semiconductors, mostly silicon, by 0.11 eV on average (at worst 0.75 too low); 5 of H, Li and He in TiO₂, SnO₂ and In₂O₃ by 0.42 eV on average (at worst 1.15 too low); and 10 loosely measured ones, most in nitrides, by 0.43 eV on average (at worst 1.15 too low). HSE06 did about as well. None was of a halogen or in HfO₂, ZrO₂ or Al₂O₃, and a measured barrier can include trapping or be along a harder direction. The search can miss a lower form or path. A second one, with other random starts and twice the effort, moved 3 of 97 barriers by over 0.1 eV. VASP, on the same structures, came within 0.02 eV of 18 r²SCAN barriers of closed-shell defects in hosts with a gap, on average, and 0.11 at worst.", "migration_barrier_eV": {"r2SCAN": 0.77, "HSE06": 0.77}, "r2SCAN_barrier_is_for_travel": "in all three dimensions", "directions": {"about": "These are r²SCAN's as relaxed, and those by extent count from form A. Directions and planes are in the conventional cell, and stand for their equivalents, which together may span more dimensions than one path does. All but the lowest had a lighter search, and so are upper bounds.", "r2SCAN_barriers_by_extent_of_travel_eV": {"in all three dimensions": 0.74}}, "path": {"about": "Structures and energies here are r²SCAN's as relaxed, before the final single points, and energies count from form A. A letter stands for all of a form's copies by symmetry, and a hop may be taken either way. Up to five of the lowest forms are listed, with those on the path. Other atoms than those named may lie well off their sites.", "forms": {"A": {"r2SCAN_energy_eV": 0.0, "is": "Si between the sites. Nearest to the guest are 4 Te at 2.81 Å and 6 Cd at 3.45 to 3.46 Å."}, "B": {"r2SCAN_energy_eV": 0.12, "is": "Si between the sites. Nearest to the guest are 3 Te at 2.80 to 2.83 Å, 3 Cd at 3.07 to 3.09 Å and 1 Cd at 3.37 Å."}, "C": {"r2SCAN_energy_eV": 0.14, "is": "Si between the sites. Nearest to the guest are 3 Te at 2.84 to 2.85 Å, 1 Cd at 2.86 Å and 3 Cd at 3.23 to 3.24 Å."}, "D": {"r2SCAN_energy_eV": 0.43, "is": "Si 0.6 Å from a site of Cd, with a displaced Cd atom 2.4 Å from it. Nearest to the guest are 1 Cd at 2.40 Å and 3 Te at 2.56 to 2.57 Å."}, "E": {"r2SCAN_energy_eV": 0.67, "is": "Si on a site of Cd, with a displaced Cd atom 3.3 Å from it. Nearest to the guest are 2 Te at 2.74 Å, 2 Te at 3.04 Å and 1 Cd at 3.29 Å."}}, "hops": [{"hop": 1, "between": ["A", "C"], "largest_moves": "Si by 2.7 Å", "r2SCAN_energies_along_it_eV": [0.01, 0.51, 0.56, 0.74, 0.65, 0.32, 0.14], "is_the_highest": true}], "a_sequence_of_hops_that_repeats": [1, 1], "at_the_highest_saddle": "Nearest to the guest are 2 Te at 2.46 to 2.56 Å and 1 Cd at 2.63 Å."}, "r2SCAN_as_relaxed_by_sites_in_the_supercell_eV": {"64": 0.81, "128": 0.74, "64, for the larger cell's form and saddle": 0.81}, "structures": {"about": "The cells are the host's r²SCAN ones. The atoms are those within 4.5 Å of the guest, in Å from it, as r²SCAN relaxed them. The saddle needn't lie beside the lowest form.", "space_group": "F-43m (216)", "conventional_cell_ang": [[6.557, 0.0, 0.0], [0.0, 6.557, 0.0], [0.0, 0.0, 6.557]], "supercell_ang": [[0.0, 13.115, 13.115], [13.115, 0.0, 13.115], [13.115, 13.115, 0.0]], "lowest_form": ["Si 0.00 0.00 0.00", "Te 1.61 -1.63 -1.63", "Te -1.63 -1.62 1.62", "Te -1.64 1.62 -1.62", "Te 1.61 1.63 1.63", "Cd 3.45 0.00 0.00", "Cd 0.00 -3.45 0.00", "Cd -0.01 0.00 -3.45", "Cd 0.00 3.45 0.00", "Cd 0.00 0.01 3.45", "Cd -3.46 0.00 0.00"], "highest_saddle": ["Si 0.00 0.00 0.00", "Te -0.09 2.08 1.32", "Te -2.12 -1.38 0.39", "Cd 2.22 -0.60 -1.29", "Cd -1.26 -0.18 2.97", "Te 0.58 -2.09 -3.02", "Cd -1.32 3.36 -1.12", "Cd -0.92 -3.60 -1.18", "Te -2.62 1.49 -2.76", "Te 3.82 -1.87 0.62", "Te 0.64 -1.88 4.02", "Cd -4.35 0.00 -1.12"]}, "warnings_in_any_run_including_those_set_aside": {"cutoff_below_recommended": "The cutoff of 420 eV is below the recommended 500 eV.", "neb_end_point": "The last end point is roughly 0.005 eV above its minimum, with a residual force of 0.0426 eV/Å, so the barrier from this end point is underestimated.", "lost_moment": "An atom or the cell lost its initial magnetic moment."}, "run_times": ["a first look at one charge, with several r²SCAN relaxations side by side, in our DFT code (65 atoms): 1,727 s on 16 vCPUs (AMD EPYC).", "a stretch of the search, which is many r²SCAN relaxations and elastic bands, in our DFT code, 10 runs (65 to 129 atoms): 1,252 to 6,874 s each on 16 vCPUs (AMD EPYC).", "r²SCAN single point, in our DFT code, 2 runs (65 atoms): 123 to 136 s each on 16 vCPUs (AMD EPYC).", "r²SCAN single point, at the higher cutoff and on the finer mesh, in our DFT code, 5 runs (129 atoms): 325 to 450 s each on 16 vCPUs (AMD EPYC).", "relaxations in r²SCAN and then in HSE06, in our DFT code, 3 runs (65 atoms): 692 to 883 s each on 16 vCPUs (AMD EPYC).", "elastic bands in r²SCAN and then in HSE06, with their ends' relaxations, in our DFT code, 2 runs (65 atoms): 1,320 to 2,466 s each on 32 vCPUs (AMD EPYC).", "HSE06 single point, in our DFT code (65 atoms): 660 s on 16 vCPUs (AMD EPYC).", "r²SCAN single points that test a closed shell against spin-polarised states, in our DFT code (129 atoms): 976 s on 16 vCPUs (AMD EPYC).", "r²SCAN and HSE06 single points that test a closed shell against spin-polarised states, in our DFT code, 2 runs (65 atoms): 2,984 to 4,453 s each on 16 vCPUs (AMD EPYC)."]}